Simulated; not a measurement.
{"material": "amorphous SiO₂/largely crystalline HfO₂ with an oxide layer of La", "family": "dipole layers between amorphous silica and largely crystalline hafnia", "design": {"dopant": "La", "codopant": null, "share": 50}, "added_cations_1e14_per_cm2": {"La": 7.26}, "method": "Learned potentials made this structure. NEP89 quenched the two films, and PET-MAD relaxed them, and then, with every mass set to 25 u, melted the middle of the stack at 5000 K, held it at 3200 K for 4.5 ps, cooled it to 1400 K in 9 ps and then to 100 K, and relaxed it. r²SCAN at 500 eV (PAW, Γ point, dipole correction) then relaxed it for up to 12 steps, towards 0.12 eV/Å. Atoms tagged 0 stayed where the potentials put them, and those tagged 2 moved as one body. The undoped stacks' and crystalline oxides' values were calculated beforehand in the DFT code, with the same PAW files. A threshold shift is the vacuum step of a blank, which is the same stack with a layer of HfO₂, less this stack's.", "check_against_measurements": "This method missed its check: for six elements, differences between mean shifts were 0.32 V off, where 0.25 was allowed and predicting no change gives 0.44. That supports a large change's direction, and not its size. The other quantities are unchecked.", "limits": "There is no silicon channel, gate metal or fixed charge, and the layer was put at the interface by hand. The potentials have no explicit long-range electrostatics. PET-MAD's energies favour large dipoles more than r²SCAN's do, so it probably exaggerates differences between layers. The slab's free faces can set its gap. The melt's height is fixed by an assumed volume for each oxide, which the added thickness mostly repeats.", "note": "This is one small glass. Its step scatters from glass to glass by 0.6 to 1.2 V, depending on the layer, so only the mean of many is a prediction. A state's shares are as the DFT code divides it among the atoms, and another division would give other shares.", "zero_of_the_shifts": "The blank only adds HfO₂ to HfO₂, which should shift nothing, yet its vacuum step lies 0.26 ± 0.05 V from that of the stack with no layer, for an unknown cause. So the zero of these shifts is unsure by about that much, and those from the blank were mostly more negative than the measured ones.", "threshold_shift_of_all_cells_V": {"mean": -0.573, "standard_error": 0.06, "cells": 127, "mean_from_the_stack_with_no_layer": -0.309}, "r2SCAN": {"vacuum_step_hafnia_less_silica_eV": -1.092, "slab_gap_eV": 4.155, "highest_filled_state_shares": {"O": 0.94, "Si": 0.0, "Hf": 0.03, "La": 0.03}, "lowest_empty_state_shares": {"O": 0.41, "Si": 0.0, "Hf": 0.53, "La": 0.06}, "threshold_shift_V": -0.01, "largest_force_left_eV_per_angstrom": 0.299, "dopants": {"La": {"effective_coordination_number": 5.25, "oxygen_bond_angstrom": 2.421, "share_of_its_oxygens_on_Si": 0.33, "share_of_its_oxygens_on_Hf": 0.73}}, "Si_O_Si_bridges": 41, "oxygens_on_one_Si": 14, "O_O_bonds": 0}, "structure_from_the_learned_potentials": {"cell_angstrom": [10.5, 10.5, 29.0], "elements": "O Si O Si O O Si Si O Si O Si O O O O Si O O O O Si Si O O O Si O O O O O Si O O O O Si O O O O Si O O Si Si Si O O O Si O O Si O O O O O O Si Si O O O O O Si Si Si Si O O O O O Hf O Hf O Hf O O O O Hf O O O Hf O O O Hf Hf O O O O O Hf O O O Hf O O O O O Hf Hf Hf Hf Hf Hf O O Hf O O O O Hf Hf O Hf O O Hf O Hf O O O O Hf Hf Hf O O O O O O O O O O O La La La La La O O O La La O La O", "tags": "11000111100000111010100001100110101010001001010000001100100111111111110012121112111122121221121111122122122212211212212221221212222211112212121111111111111111111111", "positions_angstrom": [[2.866, 0.779, 12.457], [6.669, 1.029, 10.414], [5.775, 4.204, 5.317], [0.482, 7.724, 5.96], [7.397, 4.171, 7.327], [3.164, 3.904, 9.691], [4.486, 0.882, 12.706], [5.051, 8.116, 11.624], [4.697, 5.806, 14.851], [7.151, 4.893, 5.88], [1.87, 5.605, 8.195], [2.647, 4.184, 8.206], [4.549, 8.046, 6.218], [10.038, 4.964, 7.191], [6.84, 2.319, 9.418], [7.181, 5.135, 9.94], [6.431, 6.47, 9.552], [0.224, 9.252, 5.416], [7.588, 7.673, 9.494], [6.677, 8.81, 7.331], [5.287, 0.97, 11.268], [1.114, 0.074, 5.868], [10.056, 5.0, 5.56], [2.691, 8.866, 8.121], [0.391, 0.531, 7.236], [1.823, 5.38, 11.453], [2.747, 4.038, 11.23], [0.072, 7.45, 7.535], [1.223, 1.496, 5.087], [10.349, 6.004, 9.781], [1.771, 2.724, 11.308], [8.544, 4.627, 5.056], [2.61, 9.072, 9.763], [0.797, 4.043, 5.08], [5.177, 2.048, 13.55], [3.434, 2.932, 5.371], [6.766, 10.218, 9.494], [5.918, 7.465, 6.849], [4.088, 4.281, 7.47], [10.306, 6.548, 5.078], [4.052, 8.19, 15.615], [8.363, 1.619, 7.421], [0.286, 5.98, 8.216], [9.063, 5.284, 15.591], [2.669, 10.062, 5.922], [8.358, 4.085, 14.692], [9.507, 0.617, 8.044], [7.537, 9.067, 8.676], [5.611, 6.534, 8.141], [2.092, 7.518, 5.908], [8.942, 9.605, 8.148], [4.738, 3.371, 6.274], [7.972, 1.012, 11.473], [9.831, 1.101, 9.53], [7.131, 2.637, 7.811], [1.788, 3.089, 7.333], [1.579, 7.948, 10.439], [5.706, 2.26, 7.044], [6.842, 6.506, 5.912], [7.009, 4.387, 13.841], [3.964, 8.909, 10.643], [9.464, 1.603, 11.015], [4.98, 7.342, 14.521], [5.401, 6.784, 10.765], [3.911, 4.124, 12.308], [4.613, 10.129, 13.735], [9.533, 9.541, 14.596], [2.019, 0.079, 10.111], [1.728, 1.11, 11.361], [0.842, 6.594, 10.978], [1.808, 2.898, 5.696], [3.081, 8.616, 6.556], [9.446, 3.177, 11.006], [1.995, 8.988, 23.94], [5.799, 1.267, 18.525], [5.495, 8.986, 23.936], [4.096, 6.901, 19.012], [0.366, 9.412, 19.37], [8.17, 0.13, 17.123], [3.746, 2.589, 23.502], [0.564, 0.959, 18.621], [3.881, 0.891, 19.075], [5.874, 0.371, 15.825], [0.508, 3.229, 16.317], [3.748, 4.059, 22.111], [7.247, 4.057, 22.12], [3.927, 10.196, 15.718], [2.004, 6.546, 23.885], [3.077, 5.034, 17.544], [0.244, 4.061, 22.124], [7.244, 2.584, 23.507], [6.983, 7.799, 18.594], [2.219, 10.237, 20.26], [8.994, 6.544, 23.892], [3.734, 4.938, 19.471], [10.028, 2.068, 19.793], [6.372, 8.933, 12.008], [2.009, 5.259, 20.347], [3.618, 2.924, 18.99], [1.998, 3.737, 23.932], [7.249, 1.332, 21.921], [3.475, 3.208, 16.791], [3.753, 6.587, 21.926], [0.237, 1.335, 21.926], [8.229, 2.881, 15.81], [5.498, 5.176, 22.408], [0.242, 9.307, 22.127], [7.248, 6.585, 21.93], [3.013, 3.574, 14.898], [3.744, 9.307, 22.12], [8.993, 3.736, 23.94], [4.917, 3.961, 14.083], [0.223, 6.099, 19.728], [3.746, 7.838, 23.513], [3.57, 8.504, 19.987], [0.245, 7.84, 23.52], [8.995, 5.177, 22.416], [9.253, 0.054, 20.264], [5.496, 1.293, 23.872], [7.245, 7.837, 23.516], [3.744, 1.332, 21.921], [9.519, 7.832, 19.438], [7.247, 9.304, 22.122], [5.496, 6.543, 23.886], [6.863, 1.712, 16.892], [0.243, 2.589, 23.51], [0.322, 9.039, 17.418], [5.496, 10.42, 22.403], [0.247, 6.588, 21.935], [8.993, 8.988, 23.944], [1.993, 10.424, 22.409], [5.492, 3.735, 23.933], [9.538, 4.085, 17.444], [1.642, 7.79, 19.589], [5.079, 10.008, 20.263], [8.956, 5.35, 20.388], [1.993, 1.297, 23.877], [8.993, 10.424, 22.41], [7.253, 6.153, 19.641], [1.998, 5.177, 22.41], [3.328, 1.209, 17.059], [8.991, 1.294, 23.883], [0.147, 3.856, 19.171], [5.359, 3.2, 16.202], [5.629, 5.096, 20.227], [9.528, 3.8, 13.608], [1.966, 10.167, 15.198], [0.133, 6.006, 17.697], [1.211, 6.978, 15.055], [6.509, 7.853, 14.727], [10.394, 6.866, 12.241], [7.227, 9.936, 19.26], [8.859, 7.45, 16.898], [2.347, 7.308, 17.083], [8.54, 5.04, 11.658], [0.904, 8.754, 13.667], [8.6, 2.457, 18.438], [3.608, 9.46, 18.149], [0.182, 0.832, 11.896], [10.488, 0.664, 16.285], [7.19, 9.86, 13.897], [4.336, 7.578, 13.005], [0.971, 4.738, 14.516], [7.946, 5.373, 17.968]]}, "structure_after_r2SCAN": {"cell_angstrom": [10.5, 10.5, 29.0], "elements": "O Si O Si O O Si Si O Si O Si O O O O Si O O O O Si Si O O O Si O O O O O Si O O O O Si O O O O Si O O Si Si Si O O O Si O O Si O O O O O O Si Si O O O O O Si Si Si Si O O O O O Hf O Hf O Hf O O O O Hf O O O Hf O O O Hf Hf O O O O O Hf O O O Hf O O O O O Hf Hf Hf Hf Hf Hf O O Hf O O O O Hf Hf O Hf O O Hf O Hf O O O O Hf Hf Hf O O O O O O O O O O O La La La La La O O O La La O La O", "tags": "11000111100000111010100001100110101010001001010000001100100111111111110012121112111122121221121111122122122212211212212221221212222211112212121111111111111111111111", "positions_angstrom": [[2.84, 0.948, 12.423], [6.65, 1.033, 10.413], [5.775, 4.204, 5.317], [0.482, 7.724, 5.96], [7.397, 4.171, 7.327], [3.197, 3.93, 9.675], [4.454, 0.98, 12.692], [5.063, 8.173, 11.648], [4.745, 5.881, 14.866], [7.151, 4.893, 5.88], [1.87, 5.605, 8.195], [2.647, 4.184, 8.206], [4.549, 8.046, 6.218], [10.038, 4.964, 7.191], [6.828, 2.314, 9.406], [7.113, 5.11, 9.854], [6.42, 6.492, 9.545], [0.224, 9.252, 5.416], [7.605, 7.664, 9.478], [6.677, 8.81, 7.331], [5.256, 1.01, 11.243], [1.114, 0.074, 5.868], [10.056, 5.0, 5.56], [2.691, 8.866, 8.121], [0.391, 0.531, 7.236], [1.81, 5.395, 11.439], [2.736, 4.046, 11.198], [0.072, 7.45, 7.535], [1.223, 1.496, 5.087], [10.323, 5.995, 9.764], [1.692, 2.777, 11.186], [8.544, 4.627, 5.056], [2.591, 9.065, 9.767], [0.797, 4.043, 5.08], [5.215, 2.116, 13.525], [3.434, 2.932, 5.371], [6.767, 10.214, 9.502], [5.918, 7.465, 6.849], [4.088, 4.281, 7.47], [10.306, 6.548, 5.078], [3.95, 8.271, 15.57], [8.363, 1.619, 7.421], [0.286, 5.98, 8.216], [8.986, 5.411, 15.357], [2.669, 10.062, 5.922], [8.236, 4.169, 14.565], [9.507, 0.617, 8.044], [7.537, 9.067, 8.676], [5.611, 6.534, 8.141], [2.092, 7.518, 5.908], [8.942, 9.605, 8.148], [4.738, 3.371, 6.274], [7.956, 1.056, 11.464], [9.836, 1.094, 9.53], [7.131, 2.637, 7.811], [1.788, 3.089, 7.333], [1.533, 7.955, 10.443], [5.706, 2.26, 7.044], [6.842, 6.506, 5.912], [6.9, 4.477, 13.721], [3.944, 8.893, 10.638], [9.439, 1.642, 10.991], [4.954, 7.429, 14.562], [5.471, 6.842, 10.804], [3.892, 4.108, 12.264], [4.488, 10.218, 13.713], [9.316, 9.585, 14.536], [1.994, 0.066, 10.128], [1.699, 1.169, 11.316], [0.806, 6.584, 10.955], [1.808, 2.898, 5.696], [3.081, 8.616, 6.556], [9.424, 3.214, 10.925], [1.765, 9.143, 23.716], [5.547, 1.533, 18.457], [5.265, 9.14, 23.712], [3.863, 7.072, 18.819], [0.098, 9.571, 19.215], [7.905, 0.374, 16.906], [3.516, 2.743, 23.278], [0.295, 1.116, 18.459], [3.614, 1.101, 18.912], [5.586, 0.53, 15.855], [0.609, 3.415, 16.273], [3.518, 4.213, 21.888], [7.018, 4.211, 21.897], [3.703, 10.281, 15.713], [1.774, 6.7, 23.661], [2.809, 5.218, 17.353], [0.015, 4.216, 21.9], [7.015, 2.738, 23.283], [6.781, 7.934, 18.318], [1.997, 10.418, 20.044], [8.765, 6.699, 23.668], [3.511, 5.094, 19.241], [9.782, 2.257, 19.627], [6.341, 9.049, 12.035], [1.798, 5.445, 20.127], [3.223, 3.083, 18.819], [1.769, 3.891, 23.708], [7.02, 1.486, 21.697], [2.742, 3.348, 16.626], [3.524, 6.741, 21.702], [0.008, 1.49, 21.702], [8.071, 3.062, 15.759], [5.268, 5.33, 22.185], [0.013, 9.461, 21.903], [7.018, 6.739, 21.706], [2.777, 3.8, 14.681], [3.514, 9.461, 21.896], [8.764, 3.89, 23.716], [4.778, 4.018, 14.146], [-0.001, 6.29, 19.541], [3.517, 7.992, 23.289], [3.353, 8.674, 19.771], [0.015, 7.994, 23.296], [8.766, 5.331, 22.192], [8.988, 0.226, 20.068], [5.267, 1.447, 23.648], [7.016, 7.991, 23.292], [3.514, 1.486, 21.697], [9.261, 7.996, 19.335], [7.018, 9.458, 21.898], [5.267, 6.697, 23.662], [6.499, 2.01, 16.795], [0.014, 2.743, 23.286], [0.007, 9.185, 17.271], [5.266, 10.575, 22.179], [0.018, 6.742, 21.711], [8.764, 9.142, 23.72], [1.764, 10.578, 22.185], [5.263, 3.889, 23.709], [9.381, 4.267, 17.277], [1.407, 7.977, 19.388], [4.866, 10.144, 20.052], [8.733, 5.48, 20.16], [1.764, 1.451, 23.653], [8.764, 10.578, 22.186], [7.05, 6.305, 19.401], [1.769, 5.332, 22.186], [2.98, 1.352, 16.927], [8.762, 1.448, 23.659], [-0.034, 4.008, 18.984], [4.927, 3.269, 16.122], [5.418, 5.256, 19.99], [9.396, 3.74, 13.525], [1.754, 10.189, 15.095], [-0.108, 6.182, 17.52], [1.06, 7.113, 14.848], [6.478, 7.974, 14.831], [10.344, 6.795, 12.222], [6.996, 10.094, 18.998], [8.552, 7.594, 16.606], [2.081, 7.476, 16.907], [8.397, 5.024, 11.591], [0.7, 8.897, 13.512], [8.365, 2.674, 18.298], [3.411, 9.626, 17.924], [0.159, 0.887, 11.89], [10.214, 0.755, 16.165], [7.026, 10.066, 13.973], [4.366, 7.626, 13.02], [0.815, 4.96, 14.159], [7.755, 5.502, 17.731]]}, "run_times": ["melt and quench of 2 cells with the learned potential PET-MAD, 64 runs (164 atoms): 2,375 to 5,383 s each on 4 vCPUs (AMD EPYC, Intel Xeon).", "r²SCAN relaxation, 128 runs (164 atoms): 133 to 978 s each on 16 vCPUs (AMD EPYC, Intel Xeon).", "HSE06 single point, 4 runs (164 atoms): 462 to 799 s each on 16 vCPUs (AMD EPYC, Intel Xeon)."]}